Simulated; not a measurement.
{"formula": "Sc2WO6", "space_group": "P4_2/mnm", "property": "point defect", "of": {"defect": "Ho on Sc's site"}, "method": {"name": "r²SCAN supercell at one k-point, searched from several starting structures in PBEsol, corrected for its size, and set against HSE06's band edges, with the 4f electrons of Ho held in the core, as many as Ho³⁺ has", "program": "VASP 6.6.1, with our DFT code for the band edges and the permittivity, and pydefect 0.10.1 for the correction", "known_error": "This sort of defect wasn't checked systematically, but donors' levels deeper than 0.1 eV were 0.4 eV from measured ones on average, and anion vacancies' 0.6 eV; any level at which the 4f shell of Ho gains or loses an electron is missing, and so is any charge that needs one; formation energies were 0.5 eV off for Schottky and Frenkel pairs, nearly all in halides, and a like calculation of neutral oxygen vacancies was 0.8 eV off."}, "notes": ["The 4f electrons of Ho are held in the core, so any band edge, level or trapping that they would bring is left out.", "O₂ is taken as no richer than at 1000 K and 1 bar, and all else is at 0 K.", "An electron that might trap itself beside it wasn't sought. Only the nearest neighbours are listed, so longer bonds may be left out. In such a compound of W, HSE06's gap may be too wide as well as too narrow, and the levels' depths err with it. The edges' error also passes into the formation energies of charged states, and of those with a shallow or localised carrier.", "The remaining notes are on the crystal's structure and ground state.", "The gap in r²SCAN is typically 20 to 30% too narrow, by our tests.", "With spin–orbit coupling a gap in r²SCAN is usually too narrow, so it needn't be nearer the real one than the gap without."], "caution": "Some of these results are doubtful; see the notes after them.", "structure": {"cell": {"a": 4.755, "c": 9.333}, "sites": [["Sc", "4e", 0, 0, 0.3336], ["W", "2a", 0, 0, 0], ["O", "4f", 0.2875, 0.2875, 0], ["O", "8j", 0.3102, 0.3102, 0.347]], "relaxed_in": "r²SCAN", "starting_structure": "a calculated one from the Alexandria database"}, "values": {"host_band_gap_eV": 3.93, "stable_charges": [0], "transition_levels": [], "formation_energy_with_fermi_level_at_valence_band_top_eV": {"0": 0.77}, "formation_energy_with_fermi_level_in_mid_gap_eV": 0.77, "growth_for_these_energies": {"favours_the_defect": "most", "chemical_potentials_from_elements_at_0_K_eV": {"Ho": -6.12, "Sc": -5.37}, "in_equilibrium_with": ["solid Sc₆WO₁₂ from Alexandria", "solid Ho₂W₃O₁₂ from the Materials Project"]}}, "ground_state": {"method": "r²SCAN", "program": "our DFT code", "energy_above_hull_meV_per_atom": 9, "magnetic_order": "none"}, "notes_on_the_results": {"notes": ["Charges from +2 to −2 were calculated, in a supercell of 72 atoms whose images lie 9.5 Å apart. There, at one mean-value k-point, away from Γ, VASP relaxed 16 defect structures with PBEsol, and then, with r²SCAN, the best at each charge that the defect held. A relaxation stops, often at its first step in the second functional, once it is predicted to gain under 4 meV more in the first or 8 meV in the second, and that gain is counted. One that runs out of steps may have up to 50 meV left. The size correction (after Kumagai and Oba) uses a static permittivity of 34.", "Aligned by the mean electrostatic potential, HSE06's valence-band top lies 0.66 eV below r²SCAN's, and its conduction-band bottom 0.45 eV above r²SCAN's, whose gap is 2.81 eV with the supercell's settings. These values leave out spin–orbit coupling, which narrows the ground state's gap by 0.10 eV. Unless it is said below, a deep level stays put while those edges move, so its depth changes by that edge's shift.", "At a charge of 0, it has 6 O at 2.16 to 2.22 Å, where Sc had 6 O at 2.10 Å. At a charge of +1 the defect has the localised hole. 71% of its orbital is on one O. The O's bond to W, of 1.91 Å, lengthens by 0.21 Å, its bond to Sc, of 2.09 Å, lengthens by 0.05 Å, and its bond to Ho, of 2.22 Å, lengthens by 0.06 Å.", "The following capture's numbers are only for information, and aren't settled, since the energy of one of its two charges isn't. At a charge of +1 the defect can capture an electron from the conduction-band bottom, which frees 3.50 eV. The atoms then move, by 3.2 amu^½ Å in mass-weighted distance, and give 1.13 eV to phonons, so the emission peaks at 2.37 eV. Of that relaxation, 0.32 eV is the correction for the cell's size, mostly for the ions' polarisation beyond it. The motion and its forces are only those within the cell. By the forces that set off that motion, the phonons' mean energy is 50 meV, and so the Huang–Rhys factor is 22. That makes the band 0.56 eV wide at half its height in the cold, and 0.65 eV at 300 K. The two states' parabolas cross 1.2 eV up, which is the classical barrier to capture without light. Any error in HSE06's gap passes into these energies.", "A hole traps itself beside it by 0.43 eV, and in the perfect crystal by 0.43 eV, so the defect hardly binds it, and the energy and levels at a charge of +1 aren't counted.", "These numbers aren't settled, and are only for information. With the Fermi level at the valence-band top, the formation energy came out at 1.71 eV at a charge of +2 and 0.33 eV at +1. A localised carrier's energy is from an orbital of the distorted cell without it, and moves with its band edge from r²SCAN to HSE06. Counted from the valence-band top, the runs put the level (+1/0) at 0.43 eV.", "The remaining notes are on the crystal's structure and ground state.", "The crystal lies 9 meV per atom above another structure of this formula, one built by analogy with a form of Sc₂TeO₆, in space group P321."]}, "run_times": {"this_property": ["Our DFT code, r²SCAN single point (18 atoms, 75 k-points): 6 s on 4 vCPUs (AMD EPYC).", "Our DFT code, HSE06 single point with band energies (18 atoms, 75 k-points, bands at 3 k-points): 92 s on 16 vCPUs (AMD EPYC).", "Our DFT code, r²SCAN single point with band energies (18 atoms, 108 k-points, bands at 4 k-points): 9 s on 4 vCPUs (AMD EPYC).", "Our DFT code, r²SCAN DFPT Γ-point phonons, permittivity and Born charges with their ground state (18 atoms, 64 k-points, further k-points of its own for the field's response): 36 s on 16 vCPUs (AMD EPYC).", "pydefect, finite-size charge corrections, 18 runs: 2 to 4 s each on 4 vCPUs (AMD EPYC), summing to 51 s.", "Its runs, timed or not, include those on the perfect crystal, and any on an element, but not those behind its hull of competing phases."]}}